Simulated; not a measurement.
{"formula": "Y12In3Al", "space_group": "P4/mmm", "property": "relaxed structure and formation energy", "method": {"name": "r²SCAN", "program": "dft", "known_error": "On alloys and other crystals with few anions or none in our tests, it missed measured formation enthalpies by 0.05 eV per atom and volumes by 1.5% on average. Its competing phases and elements may have used any of our builds. Put on one zero, their energies agreed within 0.13 meV per atom in nine of ten, but about one magnetic run in fifty ended in another state."}, "notes": ["A learned potential took the relaxation's first steps, and DFT finished it. No distortion of lower symmetry was looked for, except any that an order of spins or orbitals brings, so the crystal may be unstable against one.", "The hull is built from a list of measured and predicted phases of these elements, in the same method. Most of those were relaxed by a learned potential and then loosely by DFT, which in a few left the potential's cell as it was.", "In our tests the cohesive energies of 22 transition metals missed by 0.4 eV per atom on average, and a compound carries its elements' errors in proportion.", "The states at the Fermi level are averaged over about 0.1 eV.", "A label such as Y1 counts that element's sites, in the structure's order.", "The formation energy is relative to hcp Y (ferromagnetic in r²SCAN, unlike the real metal; the moments lower that metal by about 40 meV per Y atom), tetragonal In and fcc Al.", "Our list of phases has no other structure of this formula, so none was compared.", "r²SCAN can give a metal moments that are too large, or that the real one lacks, and can choose the wrong order."], "values": {"formation_energy_eV_per_atom": -0.302, "energy_above_hull_meV_per_atom": 43, "cohesive_energy_eV_per_atom": 4.07, "band_gap_eV": 0.0, "states_at_fermi_level_per_eV_per_atom": 0.72, "unenhanced_sommerfeld_coefficient_mJ_per_K2_per_mol_of_atoms": 1.7, "density_g_per_cm3": 5.21, "volume_Å3_per_atom": 28.65, "magnetic_order": "ferromagnetic", "kind_of_order_is_decided_in_this_method": true, "net_moment_μB_per_formula_unit": 6.75, "dimensions_of_bonding": 3, "is_polar": false, "nearest_neighbours_Å": {"Y–Al": 3.39, "Y–Y": 3.39, "Y–In": 3.43}, "neighbours": {"Y1, Y3 and Y4": "4 In at 3.43 to 3.45 Å and 8 Y at 3.43 to 3.45 Å [cuboctahedron]", "Y2": "8 Y at 3.39 Å and 4 Al at 3.43 Å [cuboctahedron]", "Y5": "8 Y (2 at 3.39, 4 at 3.43 and 2 at 3.45 Å), 2 Al at 3.39 Å and 2 In at 3.46 Å [cuboctahedron]", "In1 and In2": "12 Y at 3.43 to 3.46 Å [cuboctahedron]", "Al": "12 Y (8 at 3.39 and 4 at 3.43 Å) [cuboctahedron]"}, "lowest_mixture_of_other_formulas": [{"formula": "Y2In", "space_group": "P6_3/mmc", "share_of_atoms": 0.469, "formation_energy_eV_per_atom": -0.495, "structure_is_from": "the Materials Project"}, {"formula": "Y", "share_of_atoms": 0.281}, {"formula": "Y5InAl2", "space_group": "I4/mcm", "share_of_atoms": 0.25, "formation_energy_eV_per_atom": -0.451, "structure_is_from": "Alexandria"}], "energy_above_that_mixture_meV_per_atom": 43}, "structure": {"cell": {"a": 4.857, "c": 19.426}, "sites": [["Y", "1a", 0, 0, 0], ["Y", "1b", 0, 0, 0.5], ["Y", "2g", 0, 0, 0.2518], ["Y", "4i", 0, 0.5, 0.1259], ["Y", "4i", 0, 0.5, 0.3782], ["In", "1c", 0.5, 0.5, 0], ["In", "2h", 0.5, 0.5, 0.2515], ["Al", "1d", 0.5, 0.5, 0.5]], "relaxed_in": "r²SCAN", "before_relaxation": {"source": "a calculated one from the Alexandria database", "space_group": "P4/mmm", "cell": {"a": 4.841, "c": 19.384}, "sites": [["Y", "1a", 0, 0, 0], ["Y", "1b", 0, 0, 0.5], ["Y", "2g", 0, 0, 0.2522], ["Y", "4i", 0, 0.5, 0.1259], ["Y", "4i", 0, 0.5, 0.3791], ["In", "1c", 0.5, 0.5, 0], ["In", "2h", 0.5, 0.5, 0.2519], ["Al", "1d", 0.5, 0.5, 0.5]]}}, "notes_on_the_results": {"notes": ["The relaxed crystal is itself among the listed phases, one from Alexandria."]}, "run_times": {"relaxation_and_ground_state": ["The learned potential PET-MAD, first guess at the structure, which DFT may not use (16 atoms): 14 s on 4 vCPUs (AMD EPYC).", "r²SCAN single point, 2 runs (16 atoms): 15 s (98 k-points, light settings) and 34 s (32 k-points, spin-polarised) on 4 vCPUs (AMD EPYC).", "r²SCAN single point, 36 runs (spin-polarised): from 9 s (16 atoms, 98 k-points, light settings) to 2.4 min (32 atoms, 50 k-points, light settings) on 16 vCPUs (AMD EPYC), summing to 27 min.", "r²SCAN relaxation (16 atoms, 98 k-points, spin-polarised, 4 steps): 29 s on 16 vCPUs (AMD EPYC).", "r²SCAN single point, 2 runs (16 atoms, 98 k-points, spin-polarised, light settings): 75 s to 4.4 min each on 16 vCPUs (AMD EPYC).", "r²SCAN single point with band energies (16 atoms, 484 k-points, bands at 75 k-points, spin-polarised): 52 s on 16 vCPUs (AMD EPYC).", "Together these used 9.1 vCPU-hours."]}}